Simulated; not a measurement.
{"formula": "TlNiRuCl6", "space_group": "P312", "property": "band gap", "method": {"name": "HSE06, without phonons or spin–orbit coupling", "program": "dft", "known_error": "In our tests on 44 magnetic insulators of 3d metals, HSE06 missed the measured gap, mostly an edge of absorption, by 0.7 eV on average, and was usually too wide."}, "notes": ["Whether the gap is direct is judged in the zone of the magnetic cell, which is twice as large as the crystal's primitive cell and folds its bands.", "Spin–orbit coupling, which is left out, may narrow this gap.", "In our tests on 202 insulators with thallium, it took 0.15 eV off the gap in the median, and up to 1.0.", "HSE06 can hold up moments and open a false gap in a compound that is really a metal, as many with one d electron or a mixed valence are.", "An atomic sphere holds only a third to three quarters of a 4d or 5d ion's spin.", "The remaining notes are on the crystal's structure and ground state.", "The magnetic orders were compared without spin–orbit coupling, which is strong on Ru, and can change which is lowest.", "r²SCAN+U+rVV10 can choose the wrong magnetic order, or give one to a crystal that really has none."], "caution": "The crystal's structure or ground state is in some doubt; see the notes after the results.", "structure": {"cell": {"a": 6.16, "c": 7.06}, "sites": [["Tl", "1a", 0, 0, 0], ["Ni", "1d", "1/3", "2/3", 0.5], ["Ru", "1f", "2/3", "1/3", 0.5], ["Cl", "6l", 0.3678, 0.0049, 0.6916]], "relaxed_in": "r²SCAN+U+rVV10 (U = 2.4 eV on Ni)", "starting_structure": "a calculated one from the Alexandria database"}, "values": {"band_gap_eV": 1.94, "gap_type": "direct", "least_direct_gap_eV": 1.94, "band_gap_with_spin_orbit_eV": null, "sizes_of_the_largest_moments_within_atomic_spheres_μB": {"Ni": 1.68, "Ru": 0.74}}, "ground_state": {"method": "r²SCAN+U+rVV10", "program": "dft", "energy_above_hull_meV_per_atom": 56, "band_gap_eV": 0.54, "band_gap_with_spin_orbit_eV": 0.53, "magnetic_order": "antiferromagnetic"}, "notes_on_the_results": {"notes": ["HSE06 with spin–orbit coupling isn't set up here for magnets. The change that the coupling makes in r²SCAN+U+rVV10 would leave a gap of 1.92 eV, but what it does to this partly filled shell there needn't hold in HSE06.", "The remaining notes are on the crystal's structure and ground state.", "In its magnetic order, a distortion strains the crystal by up to 0.6% and shifts atoms by up to 0.03 Å, which is averaged out in the structure that is given."]}, "run_times": {"this_property": ["HSE06 single point with band energies (18 atoms, 18 k-points, bands at 7 k-points, spin-polarised): 4.0 min on 16 vCPUs (Intel Xeon)."]}}